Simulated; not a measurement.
{"material": "amorphous Hf₅₁Al₃₃Zr₁₆ oxide", "family": "amorphous high-κ oxides", "design": {"base": "Hf", "second": "Al", "second_percent": 33, "third": "Zr", "third_percent": 16, "fourth": null, "fourth_percent": 0, "nitrogen": 0}, "nominal_atomic_percent": {"Al": 11.64, "Hf": 17.99, "O": 64.73, "Zr": 5.64}, "method": "The learned potential PET-MAD-S 1.6 cooled 6 melts of about 101 atoms (starting temperature 4100 to 4400 K) at 90 to 98 K/ps, with its pressure corrected to DFT's, to 45% of their starting temperature, and then to 300 K in a few ps. r²SCAN+rVV10 then relaxed each glass's atoms and volume at 0 K. Springs kept the hot anions from pairing. So fast a quench leaves more disorder than a real glass has, and the composition may really crystallise or unmix. VASP then calculated the cells in r²SCAN+rVV10 at one k-point, without spin. A cell counts as relaxed if no force is over 0.15 eV/Å. A learned potential proposes how the ions follow a strain or a field, and directions in which it slides are pinned. That can leave one cell's modulus a fifth too high. The moduli are Voigt's averages, an upper bound. Neighbours are counted within 1.32 times the cation's usual distance to its three nearest anions, and their means are over the cations. The mean bond length averages each kind of bond's median. The formation energy is from the elements' crystals and molecules, whose runs had their own cutoff and k-meshes, with no correction. The electrons' responses are plain r²SCAN's. The spectrum is of independent electrons on a finer mesh, with the empty bands raised by HSE06's shift. Tauc's line is fitted where α is 30,000 to 200,000 per cm, and no gap is given where it ends well below the cells' lowest transitions. The index is at 633 nm, from ε∞ in a finite field, with that spectrum's dispersion.", "check_against_measurements": {"summary": "Against measurements on dense films and bulk glasses of oxides and oxynitrides, this method's mean error, and its root-mean-square error in a change, were: density 1% low and 5% (45 cases); Young's modulus 18% low and 21% (29 cases); index 1% high and 3% (34 cases); dielectric constant κ 3% low and 37% (76 cases); Tauc gap 13% low and 23% (31 cases, and 1 with no value). Over amorphous materials of all sorts, they were 1% high and 2% for 50 bond lengths, and 1% high and 13% for 53 coordination numbers. No formation energy or thermal conductivity was compared.", "properties": {"density": {"bar": "met", "least_change_taken_as_resolved": "12%"}, "Young's modulus": {"bar": "missed, with an error in a change of 21% (23% among films), against a bar of 11% and 64% for predicting no change", "least_change_taken_as_resolved": "26%"}, "refractive index": {"bar": "missed, with an error in a change of 4.1% among films, against a bar of 3.5% and 19% for predicting no change", "least_change_taken_as_resolved": "7%"}, "dielectric constant κ": {"bar": "missed, with an error in a change of 37% (45% among films), against a bar of 15% and 90% for predicting no change", "least_change_taken_as_resolved": "57%"}, "Tauc gap": {"bar": "missed, with an error in a change of 23%, against a bar of 9% and 39% for predicting no change", "least_change_taken_as_resolved": "26%"}, "mean bond length": {"bar": "missed, with an error in a change of 2.7% among films, against a bar of 2% and 22% for predicting no change", "least_change_taken_as_resolved": "4%"}, "mean coordination number": {"bar": "missed, with an error in a change of 13% (15% among films), against a bar of 10% and 69% for predicting no change", "least_change_taken_as_resolved": "17%"}}}, "density_g_per_cm3": {"mean": 7.146, "standard_error": 0.069, "cells": 6}, "youngs_modulus_gpa": {"mean": 155.258, "standard_error": 4.926, "cells": 6}, "refractive_index": {"mean": 2.016, "standard_error": 0.008, "cells": 4}, "static_dielectric_constant": {"mean": 16.839, "standard_error": 0.855, "cells": 4}, "tauc_gap_ev": {"mean": 5.471, "standard_error": 0.118, "cells": 4}, "mean_coordination": {"mean": 5.84, "standard_error": 0.042, "cells": 6}, "mean_bond_length_angstrom": {"mean": 2.037, "standard_error": 0.001, "cells": 6}, "formation_energy_ev_per_atom": {"mean": -3.559, "standard_error": 0.003, "cells": 6}, "reuss_lower_bound_on_youngs_modulus_gpa": 139.368, "neighbours": {"Al": {"O": {"number": 4.6, "median_distance_angstrom": 1.809}}, "Hf": {"O": {"number": 6.459, "median_distance_angstrom": 2.113}}, "O": {"Al": {"number": 0.824, "median_distance_angstrom": 1.809}, "Hf": {"number": 1.801, "median_distance_angstrom": 2.113}, "Zr": {"number": 0.558, "median_distance_angstrom": 2.128}}, "Zr": {"O": {"number": 6.412, "median_distance_angstrom": 2.128}}}, "spectrum": {"note": "Near and below the gap it includes the defect states that so fast a quench leaves.", "photon_energy_ev": [4.5, 5.0, 5.5, 6.0, 6.5, 7.0, 7.5, 8.0, 8.5], "epsilon_2": [0.0, 0.0, 0.046, 0.353, 1.208, 2.379, 3.583, 4.28, 4.588]}, "notes_on_the_results": {"remarks": ["HSE06's highest filled and lowest empty levels at Γ, which may be a defect's, lie 5.73, 5.12, 5.27, 5.51 eV apart in the cells. It puts the six levels on each side of the gap 1.15 eV further apart, on average, than r²SCAN does.", "Tauc's line is fitted to the cells' mean r²SCAN spectrum of independent electrons, raised by that much, where α is 30,000 to 200,000 cm⁻¹. α first reaches 10,000 cm⁻¹ at 5.65 eV and 100,000 cm⁻¹ at 6.30 eV.", "The cells' own indices are 2.004, 2.039, 2.009, 2.010, and those cells' mean density is 7.221 g/cm³."]}, "run_times": ["melt and quench on the learned potential PET-MAD-S 1.6 (102 atoms): 8,041 s on 4 vCPUs (AMD EPYC).", "r²SCAN+rVV10 relaxation in VASP, 6 runs (97 to 102 atoms): 172 to 469 s each on 16 vCPUs (AMD EPYC).", "r²SCAN response to a field in VASP, 4 runs (99 to 102 atoms): 763 to 1,907 s each on 16 vCPUs (AMD EPYC, Intel Xeon).", "r²SCAN+rVV10 force constants in VASP, 4 runs (99 to 102 atoms): 388 to 820 s each on 16 vCPUs (AMD EPYC, Intel Xeon).", "r²SCAN+rVV10 elastic constants in VASP, 6 runs (97 to 102 atoms): 679 to 1,850 s each on 16 vCPUs (AMD EPYC, Intel Xeon).", "HSE06 levels in VASP, 4 runs (99 to 102 atoms): 176 to 252 s each on 16 vCPUs (AMD EPYC, Intel Xeon).", "r²SCAN optical spectrum in VASP, 4 runs (99 to 102 atoms): 369 to 735 s each on 16 vCPUs (AMD EPYC, Intel Xeon).", "melt and quench on the learned potential PET-MAD-S 1.6 (with VASP's single points, to correct its pressure), 5 runs (97 to 102 atoms): 3,555 to 9,560 s each on 4 vCPUs (AMD EPYC, Intel Xeon)."]}